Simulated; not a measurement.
{"formula": "Cu2V2O7", "space_group": "C2/c", "property": "core-level binding energy in X-ray photoemission", "of": {"line": "V 2p3/2"}, "method": {"name": "HSE06 without the valence electrons' spin–orbit coupling, with a core electron taken out of one atom in a supercell of 88 atoms, and the valence electrons relaxed (ΔSCF)", "program": "dft", "known_error": "In our tests without moments, this calculation in HSE06 put 15 measured lines of elements past Ti too low by 0.4 to 2.8 eV, so only differences between one element's crystals should be set against measurements."}, "notes": ["The spins were started in the crystal's antiferromagnetic order.", "Counted from the valence band's top, an energy tells as much of that top as of the atom's charge, and a spectrum that is counted from the Fermi level would lie higher.", "The energies are the calculation's own, with no measured line to set their scale. In the supercell, the DFT code's search for a lower state of the electrons was off. Satellites, vibrations and surfaces are left out.", "The remaining notes are on the crystal's structure and ground state.", "r²SCAN can choose the wrong magnetic order, or give one to a crystal that really has none."], "caution": "Some of these results are doubtful; see the notes after them.", "structure": {"cell": {"a": 7.75, "b": 7.95, "c": 10.088, "beta": 109.86}, "sites": [["Cu", "8f", 0.1889, 0.0714, 0.4855], ["V", "8f", 0.221, 0.2797, 0.7861], ["O", "4e", 0, 0.6304, 0.25], ["O", "8f", 0.1237, 0.0903, 0.1023], ["O", "8f", 0.2256, 0.0951, 0.8628], ["O", "8f", 0.2395, 0.2511, 0.3731]], "relaxed_in": "r²SCAN", "starting_structure": "a measured one from the Crystallography Open Database"}, "values": {"binding_energy_from_the_valence_band_top_eV": 514.0, "counted_from": "the valence band's top"}, "ground_state": {"method": "r²SCAN", "program": "dft", "energy_above_hull_meV_per_atom": 0, "magnetic_order": "antiferromagnetic"}, "notes_on_the_results": {"notes": ["The same calculation in plain r²SCAN gives 517.20 eV. Part of that difference is the core's own, and alike in all of the element's crystals.", "The hole leaves the supercell charged. The DFT code adds 0.40 eV for its periodic images, with the electrons' permittivity of 4.1 to 5.5 that it gives in PBEsol+U.", "The DFT code warns that with the hole the electrons may not have ended in the intended state or in the lowest, so that energy is less sure.", "The remaining notes are on the crystal's structure and ground state.", "Without a U, the gap in r²SCAN of a compound with moments on an open d shell can be several times too narrow."]}, "run_times": {"this_property": ["HSE06 single point (22 atoms, 36 k-points, spin-polarised): 92 s on 16 vCPUs (AMD EPYC).", "PBEsol+U DFPT permittivity and Born charges with their ground state (22 atoms, 72 k-points, further k-points of its own for the field's response, spin-polarised): 88 s on 16 vCPUs (AMD EPYC).", "pydefect, image-charge correction: 2 s on 4 vCPUs (AMD EPYC).", "HSE06 ΔSCF core-level binding energy from a ground state and a core-hole run (88 atoms, 9 k-points, spin-polarised): 96 min on 32 vCPUs (Intel Xeon).", "r²SCAN single point (22 atoms, 36 k-points, spin-polarised): 36 s on 4 vCPUs (AMD EPYC).", "r²SCAN ΔSCF core-level binding energy from a ground state and a core-hole run (88 atoms, 9 k-points, spin-polarised): 9.1 min on 16 vCPUs (AMD EPYC).", "Together these used 54 vCPU-hours."]}}